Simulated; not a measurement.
{"formula": "La3AgSiSe7", "space_group": "P6_3", "property": "band gap under pressure", "method": {"name": "r²SCAN, from cells of slightly less and more volume with the shape and atoms relaxed, at 0 K", "program": "dft", "known_error": "In our tests of r²SCAN on nine mostly stiff crystals without moments, the gap's dE/d ln V was on average 1.0 eV from the measured one and its dE/dP 7 meV per GPa, though a soft crystal's error per GPa can be many times that."}, "notes": ["The remaining notes are on the crystal's structure and ground state.", "r²SCAN puts Cu's and Ag's filled d levels too high, so such a compound's gap is typically 0.6 to 1.1 eV too narrow, and can close."], "caution": "Some of these results are doubtful; see the notes after them.", "values": {"gap_slope_with_pressure_meV_per_GPa": -21.1, "gap_slope_with_log_volume_eV": 1.19, "least_direct_gap_slope_with_log_volume_eV": 0.77, "hydrostatic_bulk_modulus_GPa": 56.3}, "structure": {"cell": {"a": 10.9, "c": 6.103}, "sites": [["Ag", "2a", 0, 0, 0], ["La", "6c", 0.1247, 0.3578, 0.4606], ["Si", "2b", "1/3", "2/3", 0.8696], ["Se", "2b", "1/3", "2/3", 0.2381], ["Se", "6c", 0.0916, 0.266, 0.9745], ["Se", "6c", 0.1125, 0.5884, 0.7249]], "relaxed_in": "r²SCAN", "starting_structure": "a measured one from the Crystallography Open Database"}, "ground_state": {"method": "r²SCAN", "program": "dft", "energy_above_hull_meV_per_atom": 0, "band_gap_eV": 1.95, "magnetic_order": "none"}, "notes_on_the_results": {"notes": ["With 2% less and more volume (steps of 0.02 in ln V), and the shape and atoms relaxed, the pressure changes by +1.17 and −1.08 GPa, which is a bulk modulus of 56.3 GPa. Each 1% of volume changes a by 0.36% and c by 0.29%.", "The r²SCAN gap changes by −25 meV when squeezed and by +23 meV when stretched, so dE/d ln V is 1.19 eV and dE/dP is −21.1 meV per GPa.", "The least direct gap changes by −17 meV when squeezed and by +14 meV when stretched, so its dE/d ln V is 0.77 eV and its dE/dP is −13.7 meV per GPa.", "A slope of under 1 eV in the volume is within the method's error, so even its sign is unsure.", "The remaining notes are on the crystal's structure and ground state.", "Its volume ends 8% larger than in the measured structure from which it began, which is beyond the usual error."]}, "run_times": {"this_property": ["r²SCAN relaxation in a fixed cell, 7 runs (24 atoms, 96 k-points): from 44 s (3 steps) to 82 s (5 steps) on 16 vCPUs (AMD EPYC), summing to 6.9 min.", "r²SCAN single point with band energies, 3 runs (24 atoms, 36 k-points, bands at 36 k-points): 40 to 43 s each on 16 vCPUs (AMD EPYC), summing to 2.1 min.", "Together these used 2.4 vCPU-hours."]}}